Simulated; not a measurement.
{"material": "Bi(0001) on SiO₂(0001) (quartz structure)", "family": "metal films on oxides and halides", "design": {"metal": "Bi(0001)", "substrate": "SiO2(0001)"}, "interface": "Bi(0001) on SiO₂(0001) (quartz structure)", "metal_structure": "α-arsenic", "model": "A clean film on a clean face, at 0 K. It is strained to a common cell with at least six of its atoms to a layer, and never to a smaller one or a multiple of that, even where the two lattices match, so it usually meets the face at many different sites. The work of adhesion is the work to part them, or twice the metal's surface energy if that is less. The contact angle follows from it by the Young–Dupré equation.", "method": "r²SCAN+rVV10 with PAW, in the DFT code. The learned potential PET-MAD searched for the face's reconstruction and the film's placing, and DFT relaxed the lowest that it found, with the ceramic's lower half held and the film's outer layers rigid. There is no dipole correction. The metal's surface energy is for the film's own strain, by r²SCAN+rVV10, with its own PAW datasets and a smooth cutoff centred on 330 eV. The crystal was strained in the plane as the film is, and its planes' spacing was relaxed. A slab of eight such planes, with one cell in the plane and so no room to reconstruct, was relaxed, and counted from that crystal. With no strain that method gives 0.31 J/m², against 0.31 at 450 eV in the DFT code. Each material's crystal and the ceramic's surface energy were calculated once beforehand, and aren't among this design's timed runs. The crystals are from the DFT code, and a surface energy whose method isn't given above is from the DFT code.", "check_against_measurements": {"summary": "The work of adhesion was compared with published wetting, mostly read at second hand (Harding 1970, Ogino 1973, Li 1992, Gladkikh 2015, and others). Nearly all is of liquid drops, whose works were divided by 0.78, the median ratio of the liquids' measured tensions to the calculated surface energies. On 46 pairs, changes were 0.73 J/m² off, against 0.84 for predicting none, but changes of substrate alone were no better than predicting none, and Fe, Co and Ni on silica came out about 1 J/m² too low. So the least change is supported only for a change of metal. A single contact angle, fitted to all pairs, does better, at 0.60. Pairs that reacted in the laboratory were left out, though some are allowed here, such as Ti on MgO. The angle was not scored, and the height and the barrier are unchecked. Three pairs that were found later, on Y₂O₃ and BaTiO₃, were missed by 0.4 to 0.6 J/m², and leave those figures nearly as they are. Only 16 of the listed crystals were compared, so the rest are unchecked, as are films of Sb, Bi and compounds.", "properties": {"work of adhesion": {"bar": "missed, with an error in a change of 0.73 J/m² where at most 0.45 was allowed, and 73% of signs right where 80% were needed", "least_change_taken_as_resolved": "0.8 J/m²"}}, "failed": {"a work of adhesion's change between two substrates": "an error in a change of 0.68 J/m², against a bar of 0.45 and 0.60 for predicting no change"}}, "warnings": ["There is no spin–orbit coupling, which weakens the bonds of metallic bismuth, and lowers the conduction edge of a compound of lead or bismuth."], "caution": "Some of these results are doubtful; see the notes after them.", "work_of_adhesion_J_per_m2": 0.2, "work_to_part_J_per_m2": 0.2, "work_to_part_before_sides_relax_J_per_m2": 0.2, "work_to_part_by_PET_MAD_J_per_m2": 0.14, "given_back_as_sides_relax_J_per_m2": {"film": 0.0, "ceramic": 0.0}, "contact_angle_degrees": 99, "metal_surface_energy_J_per_m2": 0.24, "ceramic_surface_energy_mean_of_both_faces_J_per_m2": 0.79, "first_layer_above_highest_ceramic_atom_angstrom": 3.37, "first_layer_to_nearest_ceramic_atom": {"Bi–O": {"least_angstrom": 3.52, "mean_angstrom": 3.64, "film_atoms": 9, "film_atoms_near_the_least": 9, "near_means_within_angstrom": 0.35}, "Bi–Si": {"least_angstrom": 4.09, "mean_angstrom": 4.25, "film_atoms": 9, "film_atoms_near_the_least": 7, "near_means_within_angstrom": 0.35}}, "in_the_top_angstrom_of_a_cell_of_the_bare_face": "3 O and 2 Si", "area_angstrom2": 143.9, "film_principal_strains": [-0.0494, -0.0494], "angle_as_laid_between_film_shortest_in_plane_bond_and_face_shortest_repeat_degrees": 19.1, "k_mesh": [2, 2, 1], "electron_barrier_with_HSE06_edges_eV": 1.78, "ceramic_HSE06_gap_on_its_mesh_eV": 7.91, "barrier_range_over_the_middle_atoms_eV": 0.1, "barrier_definition": "The bulk's HSE06 conduction edge, lined up on the electrostatic potential at the slab's middle atoms, less the slab's r²SCAN+rVV10 Fermi level. The range is the span of those atoms' line-ups. That span is between single sites of a thin, relaxed slab, and isn't the mean's error. In 173 test designs the innermost atoms alone moved the mean by at most about 0.25 eV.", "crystals": ["Bi is indexed in R-3m, with a = 4.521 Å, c = 12.034 Å, as DFT relaxed it. It started from the Crystallography Open Database's entry 9009658, which PET-MAD relaxed first."], "structure_relaxed_by_PET_MAD": {"cell_angstrom": [[2.436, -12.66, 0.0], [12.182, -4.22, 0.0], [0.0, 0.0, 38.429]], "elements": ["O", "O", "O", "O", "O", "O", "O", "Si", "Si", "Si", "Si", "Si", "Si", "Si", "O", "O", "O", "O", "O", "O", "O", "O", "O", "O", "O", "O", "O", "O", "Si", "Si", "Si", "Si", "Si", "Si", "Si", "O", "O", "O", "O", "O", "O", "O", "O", "O", "O", "O", "O", "O", "O", "Si", "Si", "Si", "Si", "Si", "Si", "Si", "O", "O", "O", "O", "O", "O", "O", "O", "O", "O", "O", "O", "O", "O", "Si", "Si", "Si", "Si", "Si", "Si", "Si", "O", "O", "O", "O", "O", "O", "O", "O", "O", "O", "O", "O", "O", "O", "Si", "Si", "Si", "Si", "Si", "Si", "Si", "O", "O", "O", "O", "O", "O", "O", "O", "O", "O", "O", "O", "O", "O", "Si", "Si", "Si", "Si", "Si", "Si", "Si", "O", "O", "O", "O", "O", "O", "O", "O", "O", "O", "O", "O", "O", "O", "Si", "Si", "Si", "Si", "Si", "Si", "Si", "O", "O", "O", "O", "O", "O", "O", "O", "O", "O", "O", "O", "O", "O", "Si", "Si", "Si", "Si", "Si", "Si", "Si", "O", "O", "O", "O", "O", "O", "O", "O", "O", "O", "O", "O", "O", "O", "Si", "Si", "Si", "Si", "Si", "Si", "Si", "O", "O", "O", "O", "O", "O", "O", "Bi", "Bi", "Bi", "Bi", "Bi", "Bi", "Bi", "Bi", "Bi", "Bi", "Bi", "Bi", "Bi", "Bi", "Bi", "Bi", "Bi", "Bi", "Bi", "Bi", "Bi", "Bi", "Bi", "Bi", "Bi", "Bi", "Bi", "Bi", "Bi", "Bi", "Bi", "Bi", "Bi", "Bi", "Bi", "Bi", "Bi", "Bi", "Bi", "Bi", "Bi", "Bi", "Bi", "Bi", "Bi", "Bi", "Bi", "Bi", "Bi", "Bi", "Bi", "Bi", "Bi", "Bi"], "positions_angstrom": [[11.592, -14.593, 5.584], [4.283, -1.933, 5.584], [9.156, -10.373, 5.584], [4.283, -10.373, 5.584], [6.72, -6.153, 5.584], [1.847, -6.153, 5.584], [11.592, -6.153, 5.584], [11.003, -13.206, 6.124], [6.13, -13.206, 6.124], [8.566, -8.987, 6.124], [3.694, -8.987, 6.124], [6.13, -4.767, 6.124], [1.257, -4.767, 6.124], [11.003, -4.767, 6.124], [7.093, -11.983, 5.731], [14.402, -16.203, 5.731], [4.657, -7.763, 5.731], [11.966, -11.983, 5.731], [2.22, -3.543, 5.731], [9.53, -7.763, 5.731], [7.093, -3.543, 5.731], [9.54, -12.94, 5.5], [4.667, -12.94, 5.5], [7.104, -8.72, 5.5], [2.231, -8.72, 5.5], [4.667, -4.5, 5.5], [11.976, -8.72, 5.5], [9.54, -4.5, 5.5], [8.628, -11.783, 6.151], [3.755, -11.783, 6.151], [6.191, -7.563, 6.151], [13.5, -11.783, 6.151], [3.755, -3.343, 6.151], [11.064, -7.563, 6.151], [8.628, -3.343, 6.151], [8.422, -9.103, 7.738], [3.549, -9.103, 7.738], [5.986, -4.883, 7.738], [1.113, -4.883, 7.738], [5.986, -13.323, 7.738], [10.858, -4.883, 7.738], [10.858, -13.323, 7.738], [8.759, -11.835, 7.778], [3.887, -11.835, 7.778], [6.323, -7.615, 7.778], [13.632, -11.835, 7.778], [3.887, -3.395, 7.778], [11.196, -7.615, 7.778], [8.759, -3.395, 7.778], [9.679, -12.791, 8.711], [4.807, -12.791, 8.711], [7.243, -8.571, 8.711], [2.37, -8.571, 8.711], [4.807, -4.351, 8.711], [12.116, -8.571, 8.711], [9.679, -4.351, 8.711], [6.28, -9.734, 9.27], [13.589, -13.954, 9.27], [3.844, -5.514, 9.27], [11.153, -9.734, 9.27], [1.407, -1.294, 9.27], [8.716, -5.514, 9.27], [8.716, -13.954, 9.27], [10.385, -12.103, 9.984], [5.512, -12.103, 9.984], [7.949, -7.883, 9.984], [3.076, -7.883, 9.984], [5.512, -3.663, 9.984], [12.821, -7.883, 9.984], [10.385, -3.663, 9.984], [11.044, -10.738, 10.525], [6.171, -10.738, 10.525], [8.608, -6.518, 10.525], [3.735, -6.518, 10.525], [6.171, -2.298, 10.525], [1.298, -2.298, 10.525], [13.48, -14.958, 10.525], [7.65, -10.957, 11.128], [2.777, -10.957, 11.128], [5.214, -6.737, 11.128], [12.523, -10.957, 11.128], [2.777, -2.517, 11.128], [10.086, -6.737, 11.128], [10.086, -15.177, 11.128], [10.094, -10.173, 11.708], [5.222, -10.173, 11.708], [7.658, -5.953, 11.708], [2.785, -5.953, 11.708], [7.658, -14.393, 11.708], [0.349, -1.733, 11.708], [12.531, -14.393, 11.708], [8.615, -10.398, 12.306], [3.742, -10.398, 12.306], [6.178, -6.179, 12.306], [1.306, -6.179, 12.306], [3.742, -1.959, 12.306], [11.051, -6.179, 12.306], [11.051, -14.618, 12.306], [8.12, -9.0, 12.95], [3.247, -9.0, 12.948], [5.681, -4.78, 12.946], [12.99, -9.004, 12.955], [5.682, -13.22, 12.946], [10.553, -4.783, 12.952], [10.558, -13.219, 12.949], [8.627, -11.518, 13.486], [3.753, -11.518, 13.485], [6.19, -7.297, 13.486], [13.5, -11.521, 13.484], [3.754, -3.076, 13.487], [11.061, -7.301, 13.483], [8.624, -3.079, 13.484], [9.565, -12.673, 14.097], [4.69, -12.674, 14.095], [7.126, -8.452, 14.098], [2.256, -8.454, 14.098], [4.69, -4.232, 14.096], [11.996, -8.454, 14.101], [9.559, -4.235, 14.099], [6.273, -9.703, 14.66], [13.595, -13.926, 14.671], [3.837, -5.48, 14.662], [11.148, -9.702, 14.676], [1.404, -1.264, 14.663], [8.708, -5.482, 14.671], [8.716, -13.925, 14.662], [10.345, -12.066, 15.381], [5.473, -12.066, 15.377], [7.904, -7.845, 15.384], [3.04, -7.844, 15.378], [5.476, -3.627, 15.377], [12.774, -7.84, 15.384], [10.339, -3.625, 15.382], [10.882, -10.659, 15.931], [6.008, -10.654, 15.918], [8.445, -6.436, 15.929], [3.574, -6.432, 15.921], [6.015, -2.218, 15.92], [1.139, -2.213, 15.924], [13.324, -14.88, 15.927], [7.284, -10.978, 16.882], [2.411, -11.006, 16.891], [4.852, -6.754, 16.881], [12.154, -10.991, 16.896], [2.417, -2.55, 16.878], [9.722, -6.77, 16.888], [7.291, -2.549, 16.881], [9.84, -9.902, 16.926], [4.965, -9.893, 16.909], [7.41, -5.675, 16.928], [2.528, -5.674, 16.911], [7.41, -14.114, 16.91], [12.29, -5.662, 16.921], [12.29, -14.111, 16.921], [7.392, -11.059, 18.495], [2.523, -11.07, 18.505], [4.962, -6.841, 18.495], [12.266, -11.063, 18.51], [2.53, -2.628, 18.491], [9.835, -6.845, 18.502], [7.4, -2.622, 18.494], [5.941, -10.832, 19.173], [13.256, -15.054, 19.185], [3.508, -6.619, 19.165], [10.818, -10.832, 19.192], [1.08, -2.401, 19.171], [8.39, -6.608, 19.19], [5.948, -2.39, 19.167], [7.972, -12.486, 18.948], [3.1, -12.492, 18.981], [5.54, -8.27, 18.948], [12.848, -12.489, 18.968], [3.108, -4.054, 18.952], [10.409, -8.273, 18.96], [7.974, -4.047, 18.965], [7.418, -13.932, 18.512], [12.297, -5.495, 18.525], [4.978, -9.712, 18.511], [12.294, -13.933, 18.523], [2.543, -5.496, 18.513], [9.85, -9.718, 18.528], [7.42, -5.494, 18.53], [3.486, -9.907, 19.072], [10.8, -14.128, 19.077], [13.236, -9.909, 19.084], [8.357, -9.91, 19.088], [10.804, -5.695, 19.081], [5.929, -5.696, 19.091], [3.492, -1.473, 19.075], [20.826, -20.213, 22.562], [16.776, -18.776, 22.585], [24.879, -21.568, 22.545], [20.034, -15.982, 22.562], [15.95, -14.567, 22.587], [24.083, -17.363, 22.589], [21.648, -24.431, 22.536], [17.591, -23.0, 22.603], [25.751, -25.81, 22.566], [23.254, -19.715, 24.28], [19.224, -18.32, 24.285], [15.125, -16.911, 24.284], [22.458, -15.475, 24.282], [18.408, -14.105, 24.269], [14.336, -12.688, 24.307], [24.084, -23.933, 24.234], [20.05, -22.564, 24.286], [15.979, -21.113, 24.313], [22.468, -22.083, 27.305], [18.408, -20.677, 27.305], [14.347, -19.27, 27.305], [21.656, -17.863, 27.305], [17.596, -16.457, 27.305], [13.535, -15.05, 27.305], [20.844, -13.643, 27.305], [16.784, -12.237, 27.305], [12.723, -10.83, 27.305], [20.844, -20.208, 28.918], [16.784, -18.801, 28.918], [24.905, -21.614, 28.918], [20.032, -15.988, 28.918], [15.971, -14.581, 28.918], [24.093, -17.394, 28.918], [21.656, -24.428, 28.918], [17.596, -23.021, 28.918], [25.717, -25.834, 28.918], [23.28, -19.739, 31.316], [19.22, -18.332, 31.316], [15.159, -16.926, 31.316], [22.468, -15.519, 31.316], [18.408, -14.112, 31.316], [14.347, -12.706, 31.316], [24.093, -23.959, 31.316], [20.032, -22.552, 31.316], [15.971, -21.146, 31.316], [22.468, -22.083, 32.929], [18.408, -20.677, 32.929], [14.347, -19.27, 32.929], [21.656, -17.863, 32.929], [17.596, -16.457, 32.929], [13.535, -15.05, 32.929], [20.844, -13.643, 32.929], [16.784, -12.237, 32.929], [12.723, -10.83, 32.929]]}, "structure_relaxed_by_DFT": {"cell_angstrom": [[2.436, -12.66, 0.0], [12.182, -4.22, 0.0], [0.0, 0.0, 38.429]], "elements": ["O", "O", "O", "O", "O", "O", "O", "Si", "Si", "Si", "Si", "Si", "Si", "Si", "O", "O", "O", "O", "O", "O", "O", "O", "O", "O", "O", "O", "O", "O", "Si", "Si", "Si", "Si", "Si", "Si", "Si", "O", "O", "O", "O", "O", "O", "O", "O", "O", "O", "O", "O", "O", "O", "Si", "Si", "Si", "Si", "Si", "Si", "Si", "O", "O", "O", "O", "O", "O", "O", "O", "O", "O", "O", "O", "O", "O", "Si", "Si", "Si", "Si", "Si", "Si", "Si", "O", "O", "O", "O", "O", "O", "O", "O", "O", "O", "O", "O", "O", "O", "Si", "Si", "Si", "Si", "Si", "Si", "Si", "O", "O", "O", "O", "O", "O", "O", "O", "O", "O", "O", "O", "O", "O", "Si", "Si", "Si", "Si", "Si", "Si", "Si", "O", "O", "O", "O", "O", "O", "O", "O", "O", "O", "O", "O", "O", "O", "Si", "Si", "Si", "Si", "Si", "Si", "Si", "O", "O", "O", "O", "O", "O", "O", "O", "O", "O", "O", "O", "O", "O", "Si", "Si", "Si", "Si", "Si", "Si", "Si", "O", "O", "O", "O", "O", "O", "O", "O", "O", "O", "O", "O", "O", "O", "Si", "Si", "Si", "Si", "Si", "Si", "Si", "O", "O", "O", "O", "O", "O", "O", "Bi", "Bi", "Bi", "Bi", "Bi", "Bi", "Bi", "Bi", "Bi", "Bi", "Bi", "Bi", "Bi", "Bi", "Bi", "Bi", "Bi", "Bi", "Bi", "Bi", "Bi", "Bi", "Bi", "Bi", "Bi", "Bi", "Bi", "Bi", "Bi", "Bi", "Bi", "Bi", "Bi", "Bi", "Bi", "Bi", "Bi", "Bi", "Bi", "Bi", "Bi", "Bi", "Bi", "Bi", "Bi", "Bi", "Bi", "Bi", "Bi", "Bi", "Bi", "Bi", "Bi", "Bi"], "positions_angstrom": [[11.592, -14.593, 5.584], [4.283, -1.933, 5.584], [9.156, -10.373, 5.584], [4.283, -10.373, 5.584], [6.72, -6.153, 5.584], [1.847, -6.153, 5.584], [11.592, -6.153, 5.584], [11.003, -13.206, 6.124], [6.13, -13.206, 6.124], [8.566, -8.987, 6.124], [3.694, -8.987, 6.124], [6.13, -4.767, 6.124], [1.257, -4.767, 6.124], [11.003, -4.767, 6.124], [7.093, -11.983, 5.731], [14.402, -16.203, 5.731], [4.657, -7.763, 5.731], [11.966, -11.983, 5.731], [2.22, -3.543, 5.731], [9.53, -7.763, 5.731], [7.093, -3.543, 5.731], [9.54, -12.94, 5.5], [4.667, -12.94, 5.5], [7.104, -8.72, 5.5], [2.231, -8.72, 5.5], [4.667, -4.5, 5.5], [11.976, -8.72, 5.5], [9.54, -4.5, 5.5], [8.628, -11.783, 6.151], [3.755, -11.783, 6.151], [6.191, -7.563, 6.151], [13.5, -11.783, 6.151], [3.755, -3.343, 6.151], [11.064, -7.563, 6.151], [8.628, -3.343, 6.151], [8.422, -9.103, 7.738], [3.549, -9.103, 7.738], [5.986, -4.883, 7.738], [1.113, -4.883, 7.738], [5.986, -13.323, 7.738], [10.858, -4.883, 7.738], [10.858, -13.323, 7.738], [8.759, -11.835, 7.778], [3.887, -11.835, 7.778], [6.323, -7.615, 7.778], [13.632, -11.835, 7.778], [3.887, -3.395, 7.778], [11.196, -7.615, 7.778], [8.759, -3.395, 7.778], [9.679, -12.791, 8.711], [4.807, -12.791, 8.711], [7.243, -8.571, 8.711], [2.37, -8.571, 8.711], [4.807, -4.351, 8.711], [12.116, -8.571, 8.711], [9.679, -4.351, 8.711], [6.28, -9.734, 9.27], [13.589, -13.954, 9.27], [3.844, -5.514, 9.27], [11.153, -9.734, 9.27], [1.407, -1.294, 9.27], [8.716, -5.514, 9.27], [8.716, -13.954, 9.27], [10.385, -12.103, 9.984], [5.512, -12.103, 9.984], [7.949, -7.883, 9.984], [3.076, -7.883, 9.984], [5.512, -3.663, 9.984], [12.821, -7.883, 9.984], [10.385, -3.663, 9.984], [11.044, -10.738, 10.525], [6.171, -10.738, 10.525], [8.608, -6.518, 10.525], [3.735, -6.518, 10.525], [6.171, -2.298, 10.525], [1.298, -2.298, 10.525], [13.48, -14.958, 10.525], [7.65, -10.957, 11.128], [2.777, -10.957, 11.128], [5.214, -6.737, 11.128], [12.523, -10.957, 11.128], [2.777, -2.517, 11.128], [10.086, -6.737, 11.128], [10.086, -15.177, 11.128], [10.094, -10.173, 11.708], [5.222, -10.173, 11.708], [7.658, -5.953, 11.708], [2.785, -5.953, 11.708], [7.658, -14.393, 11.708], [0.349, -1.733, 11.708], [12.531, -14.393, 11.708], [8.615, -10.398, 12.306], [3.742, -10.398, 12.306], [6.178, -6.179, 12.306], [1.306, -6.179, 12.306], [3.742, -1.959, 12.306], [11.051, -6.179, 12.306], [11.051, -14.618, 12.306], [8.121, -8.991, 12.926], [3.246, -8.994, 12.93], [5.682, -4.772, 12.922], [12.991, -8.994, 12.93], [5.686, -13.21, 12.922], [10.555, -4.773, 12.928], [10.56, -13.21, 12.923], [8.623, -11.522, 13.475], [3.75, -11.524, 13.473], [6.184, -7.301, 13.474], [13.494, -11.525, 13.473], [3.748, -3.08, 13.475], [11.056, -7.304, 13.473], [8.619, -3.083, 13.473], [9.564, -12.679, 14.086], [4.691, -12.68, 14.086], [7.124, -8.459, 14.086], [2.25, -8.46, 14.092], [4.687, -4.24, 14.085], [11.994, -8.46, 14.09], [9.558, -4.24, 14.088], [6.274, -9.722, 14.613], [13.588, -13.942, 14.63], [3.835, -5.499, 14.615], [11.146, -9.72, 14.626], [1.413, -1.287, 14.616], [8.707, -5.502, 14.617], [8.719, -13.946, 14.611], [10.353, -12.076, 15.356], [5.482, -12.075, 15.354], [7.909, -7.854, 15.358], [3.039, -7.85, 15.359], [5.482, -3.638, 15.352], [12.781, -7.851, 15.359], [10.343, -3.635, 15.358], [10.891, -10.662, 15.907], [6.018, -10.657, 15.897], [8.453, -6.439, 15.901], [3.582, -6.434, 15.9], [6.023, -2.222, 15.894], [1.152, -2.22, 15.901], [13.326, -14.884, 15.909], [7.304, -10.965, 16.834], [2.426, -10.998, 16.844], [4.876, -6.751, 16.825], [12.177, -10.979, 16.842], [2.437, -2.553, 16.833], [9.744, -6.761, 16.828], [7.308, -2.54, 16.83], [9.845, -9.899, 16.878], [4.969, -9.89, 16.861], [7.418, -5.666, 16.876], [2.542, -5.662, 16.87], [7.411, -14.108, 16.853], [12.301, -5.655, 16.868], [12.288, -14.113, 16.882], [7.414, -11.053, 18.459], [2.54, -11.062, 18.469], [4.987, -6.84, 18.45], [12.291, -11.059, 18.467], [2.547, -2.625, 18.458], [9.858, -6.84, 18.453], [7.416, -2.616, 18.456], [5.951, -10.846, 19.105], [13.265, -15.066, 19.125], [3.523, -6.638, 19.092], [10.831, -10.848, 19.119], [1.083, -2.414, 19.1], [8.402, -6.622, 19.111], [5.95, -2.403, 19.092], [8.013, -12.484, 18.864], [3.139, -12.486, 18.905], [5.581, -8.268, 18.872], [12.889, -12.486, 18.889], [3.143, -4.049, 18.895], [10.45, -8.267, 18.879], [8.009, -4.042, 18.892], [7.43, -13.926, 18.465], [12.314, -5.487, 18.482], [4.994, -9.71, 18.474], [12.307, -13.931, 18.495], [2.564, -5.492, 18.485], [9.87, -9.714, 18.491], [7.438, -5.488, 18.489], [3.493, -9.881, 19.003], [10.804, -14.109, 19.021], [13.249, -9.893, 19.025], [8.371, -9.891, 19.029], [10.814, -5.672, 19.008], [5.939, -5.676, 19.024], [3.498, -1.448, 19.006], [20.852, -20.244, 22.495], [16.807, -18.815, 22.521], [24.917, -21.605, 22.456], [20.049, -16.009, 22.49], [15.986, -14.599, 22.52], [24.11, -17.404, 22.5], [21.654, -24.462, 22.45], [17.6, -23.028, 22.536], [25.76, -25.842, 22.47], [23.29, -19.753, 24.195], [19.25, -18.346, 24.213], [15.15, -16.944, 24.209], [22.483, -15.51, 24.188], [18.433, -14.124, 24.203], [14.351, -12.722, 24.224], [24.096, -23.962, 24.145], [20.064, -22.588, 24.208], [15.972, -21.144, 24.234], [22.457, -22.067, 26.971], [18.396, -20.661, 26.971], [14.335, -19.254, 26.971], [21.644, -17.847, 26.971], [17.584, -16.441, 26.971], [13.523, -15.034, 26.971], [20.832, -13.627, 26.971], [16.772, -12.221, 26.971], [12.711, -10.814, 26.971], [20.832, -20.192, 28.584], [16.772, -18.785, 28.584], [24.893, -21.598, 28.584], [20.02, -15.972, 28.584], [15.96, -14.565, 28.584], [24.081, -17.378, 28.584], [21.644, -24.412, 28.584], [17.584, -23.005, 28.584], [25.705, -25.818, 28.584], [23.269, -19.723, 30.982], [19.208, -18.316, 30.982], [15.147, -16.91, 30.982], [22.457, -15.503, 30.982], [18.396, -14.096, 30.982], [14.335, -12.69, 30.982], [24.081, -23.943, 30.982], [20.02, -22.536, 30.982], [15.96, -21.13, 30.982], [22.457, -22.067, 32.595], [18.396, -20.661, 32.595], [14.335, -19.254, 32.595], [21.644, -17.847, 32.595], [17.584, -16.441, 32.595], [13.523, -15.034, 32.595], [20.832, -13.627, 32.595], [16.772, -12.221, 32.595], [12.711, -10.814, 32.595]]}, "notes_on_the_results": {"warnings": ["To fit the cell, the film's area is reduced by over 5%. The metal's surface energy is that strained film's. The comparison with measurements used unstrained ones, so it doesn't test this one.", "The work to part, the contact angle and any cap on the work of adhesion are the strained film's too. A thick film or a drop would shed the strain, and its values would need a less strained cell."]}, "run_times": ["search of a film's placings with PET-MAD (243 atoms): 183 s on 16 vCPUs (AMD EPYC).", "r²SCAN+rVV10 relaxation of a slab, 5 runs (54 to 243 atoms): 34 to 560 s each on 16 vCPUs (AMD EPYC, Intel Xeon).", "r²SCAN+rVV10 relaxation of a joined cell (243 atoms): 422 s on 32 vCPUs (AMD EPYC).", "r²SCAN+rVV10 relaxation of a bare slab, 2 runs (189 atoms): 242 to 319 s each on 16 vCPUs (Intel Xeon).", "r²SCAN+rVV10 relaxation of a bare film in the DFT code, 2 runs (54 atoms): 64 to 111 s each on 16 vCPUs (AMD EPYC).", "r²SCAN+rVV10 single point of a crystal (9 atoms): 11 s on 16 vCPUs (Intel Xeon).", "HSE06 single point of a crystal (9 atoms): 10 s on 16 vCPUs (AMD EPYC).", "r²SCAN+rVV10 single point of a joined cell (243 atoms): 98 s on 32 vCPUs (AMD EPYC).", "r²SCAN+rVV10 relaxation of a metal's crystal and slab, 2 runs (2 to 8 atoms): 14 to 62 s each on 16 vCPUs (AMD EPYC, Intel Xeon)."]}